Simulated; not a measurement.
{"formula": "Ni3ZnB", "space_group": "P6_3/mmc", "property": "optical response and colour of a metal", "method": {"name": "r²SCAN", "program": "dft", "known_error": "In our tests on 21 metals, its reflectance near 633 nm missed the measured one by 4 percentage points in the median, but by 19 to 28 in copper, TiN and AuAl₂, and in an earlier test by 38 in VN."}, "notes": ["The spectrum is that of independent particles, without local fields or spin–orbit coupling. The free electrons' damping isn't calculated, but taken as 0.1 eV. The transitions between bands are smeared by 0.1 eV, and their lifetimes, which would smooth peaks and dips, are left out.", "A reflectance is a flat surface's at normal incidence, and the colour is that of its mirror reflection in daylight. They and ε are means over polarisations. The film is free-standing and has that mean ε, and the sunlight is AM1.5G. The sphere is far smaller than the wavelength, and a value for a range is a mean over photon energy. The dip is the lowest clear local minimum from 390 to 750 nm, and its place is only rough.", "The lowest plasmon is taken as the first energy at which ε₁ rises through zero with an ε₂ under 2, or under 5 if that zero is sharp. The strongest peak of energy loss can lie far higher. Over 8 eV ε₁ often grazes zero, so the plasmon can be many eV wide, and another zero could have counted. Its energy hasn't been tested against measurement."], "structure": {"cell": {"a": 5.277, "c": 4.273}, "sites": [["Ni", "6h", 0.8222, 0.6444, 0.25], ["Zn", "2c", "1/3", "2/3", 0.25], ["B", "2a", 0, 0, 0]], "relaxed_in": "r²SCAN", "starting_structure": "a calculated one from the Alexandria database"}, "values": {"unscreened_plasma_energy_of_free_electrons_eV": 4.48, "least_unscreened_plasma_energy_over_polarisations_eV": 3.76, "polarisation_of_plasmon_and_onset": "along c", "lowest_plasmon_eV": 17.22, "interband_onset_eV": null, "reflectance_percent": {"450 nm": 32, "550 nm": 53, "633 nm": 64, "650 nm": 64}, "permittivity_at_633_nm": {"ε1": -8.5, "ε2": 11}, "dip_in_reflectance": {"wavelength_nm": 460, "reflectance_percent": 31}, "interband_ε2": {"0.5 eV": 74, "0.75 eV": 60, "1 eV": 45, "1.25 eV": 31, "1.5 eV": 18, "2 eV": 10, "3 eV": 9.3, "5 eV": 7.8}, "plasmonic_quality_−ε1/ε2_at_633_nm": 0.75, "colour_CIELAB": {"L*": 77, "a*": 6, "b*": 23, "C*": 24}, "sunlight_absorbed_by_an_opaque_piece_percent": 37, "daylight_through_a_10_nm_film_percent": 46, "width_of_hyperbolic_range_eV": 0.0, "absorption_of_a_small_sphere_in_water_um2_per_um3": {"400 to 700 nm": 24, "700 to 1350 nm": 4.9}, "mean_interband_ε2_from_800_to_2500_nm": 44}, "ground_state": {"method": "r²SCAN", "program": "dft", "energy_above_hull_meV_per_atom": 121, "magnetic_order": "none"}, "notes_on_the_results": {"notes": ["The free electrons' plasma energy is 4.48 eV (3.8 across c and 5.7 along c). The plasmon is given for light polarised along c, where the crystal conducts best. That polarisation's ε₁ first rises through zero at 2.53 eV, but with an ε₂ of 6.5 that is too damped to count as a plasmon. The lowest zero that is sharp, or has little loss, is the plasmon at 17.22 eV.", "Up to 8 eV, the mean ε₂ of the transitions between bands has local peaks of 11 at 3.3 eV and 6.7 at 7.0 eV. For light polarised along c, the ε₂ of the transitions between bands is already over 1 at 0.3 eV, the lowest energy that is looked at, so no onset is given. A clear window, in which it stays under 1 just above the plasmon, is looked for only where the plasmon lies under 5 eV.", "At 633 nm, depending on the polarisation, it reflects 67% across c and 57% along c, a contrast of 10 points.", "Between 0.5 and 5 eV, a small sphere of it in water absorbs with its most prominent peak at 2.34 eV, where its cross-section for each volume is 39 μm² per μm³ and ε is −2.8 + 6.0i for the polarisation that absorbs most. By 5 eV that cross-section has risen further, to 52. The sphere's plasmon needs ε₁ near −3.5 and a small ε₂.", "From 5.69 eV to 7.17 eV, ε₁ is negative for one polarisation and positive for another, and that is the widest of several such stretches. But to count as hyperbolic it has to be larger in size than ε₂ in both, and no such range is 0.05 eV wide. Within that stretch it comes nearest at 6.60 eV, where ε is −2.0 + 5.7i across c and 3.3 + 4.2i along c."]}, "run_times": {"this_property": ["r²SCAN single point with independent-particle optics (10 atoms, 640 k-points, 138 bands, k·p interpolation between the k-points): 92 s on 4 vCPUs (Intel Xeon)."]}}